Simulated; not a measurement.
{"formula": "Na4MgGe2Se6", "space_group": "C2", "property": "orbital make-up of the electronic states", "method": {"name": "r²SCAN, with Löwdin's projections of the states", "program": "our DFT code", "known_error": "In our tests on 61 crystals, our DFT code and VASP agreed within 0.05 eV on a centre and 1 point on a share nine times in ten, but another choice of orbitals often changes a share by 10 to 60% of itself, and typically moves a centre by 0.1 eV, or by 0.3 for an early metal's d and 0.7 for a metal's p."}, "notes": ["Our DFT code projects the states on free atoms' orbitals, made orthogonal by Löwdin's method, and our own script averages over energy, so counts and shares are approximate.", "A shell's centre is the mean energy of the middle 80% of its filled states, over all its element's atoms, and its marks are the means around their 10% and 90% points. Its count includes its share of the bonds, so a formally empty shell has one too.", "Energies are from the valence-band top, and states are counted down to −17 eV. A shell may have gaps between its marks, so its centre is a mean and needn't be a level. Weight in a distant band can pull a mark far out, and the centre too.", "The shares of the highest filled and the lowest empty state are means over any states that are degenerate with them. Those within 0.3 eV can differ, since a flatter band nearby can outweigh that state.", "The rest of the states lies in shells that aren't named, such as most elements' outer s, or in no orbital, as between the atoms. Most metals' empty p shells aren't projected on, so their neighbours' counts and shares take in part of that weight.", "These states are calculated without spin–orbit coupling, which would split Se 4p.", "The remaining notes are on the crystal's structure and ground state.", "The gap in r²SCAN is typically 20 to 30% too narrow, by our tests."], "values": {"filled_shells": {"Ge 4s": {"electrons_per_atom": 1.3, "centre_eV": -8.95, "lower_mark_eV": -13.3, "upper_mark_eV": -5.2}, "Ge 4p": {"electrons_per_atom": 2.4, "centre_eV": null, "lower_mark_eV": null, "upper_mark_eV": -1.5}, "Se 4p": {"electrons_per_atom": 4.9, "centre_eV": -1.65, "lower_mark_eV": -3.9, "upper_mark_eV": -0.4}}, "shares_within_0.3_eV_of_the_valence_band_top_percent": {"Se 4p": 88, "Ge 4p": 6, "Ge 4s": 2, "the rest": 3}, "shares_within_0.3_eV_of_the_conduction_band_bottom_percent": {"Se 4p": 49, "Ge 4s": 31, "Ge 4p": 2, "the rest": 17}, "shares_of_the_highest_filled_state_percent": {"Se 4p": 84, "Ge 4p": 9, "Ge 4s": 3, "the rest": 4}, "shares_of_the_lowest_empty_state_percent": {"Se 4p": 50, "Ge 4s": 32, "Ge 4p": 1, "the rest": 17}}, "structure": {"cell": {"a": 7.74, "b": 11.987, "c": 7.103, "beta": 106.85}, "sites": [["Na", "2a", 0, 0, 0], ["Na", "2a", 0, 0.3093, 0], ["Na", "2a", 0, 0.6753, 0], ["Na", "2b", 0, 0.8465, 0.5], ["Mg", "2b", 0, 0.485, 0.5], ["Ge", "4c", 0.1627, 0.1617, 0.5562], ["Se", "4c", 0.2255, 0.504, 0.2507], ["Se", "4c", 0.2292, 0.6507, 0.7207], ["Se", "4c", 0.2326, 0.3313, 0.7354]], "relaxed_in": "r²SCAN", "starting_structure": "a calculated one from the Materials Project"}, "ground_state": {"method": "r²SCAN", "program": "our DFT code", "energy_above_hull_meV_per_atom": 0, "magnetic_order": "none"}, "notes_on_the_results": {"notes": ["Part of Ge 4p lies far down, among the s bands, which pull its lower mark down to −12.1 eV, and can pull its centre too, which comes out at −4.76 eV, so neither is given as a value."]}, "run_times": {"this_property": ["Our DFT code, r²SCAN single point with density of states (13 atoms, 4×4×4 k-mesh, 648-point k-mesh for the density of states): 52 s on 16 vCPUs (AMD EPYC)."]}}